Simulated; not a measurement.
{"property": "how strain changes a hop's barrier", "host": "3C-SiC", "formula": "SiC", "defect": "an interstitial Zr", "symbol": "Zr_i", "method": "Plane-wave PAW DFT, in a supercell of 256 sites with one k-point away from Γ, Gaussian smearing of 0.01 eV and no symmetry, at 0 K and without vibrations, dispersion or spin–orbit coupling. The starts are the lowest form and the highest saddle of the lowest path for long-range travel that a search with elastic bands had found in r²SCAN, without strain and with an older build. r²SCAN relaxed the atoms to 0.005 eV/Å without strain, and to 0.01 at each strain of the series. The saddle, to twice those forces, came from a minimum-mode search that tested its curvature and order once but not its ends, and was mostly followed by relaxations across that mode and our own Newton steps along it. HSE06 and PBEsol each moved the atoms again, without strain. Each method has its own lattice and elastic constants, and its cutoff's middle is 450 eV in r²SCAN, 390 eV in HSE06 and 390 eV in PBEsol. Each relaxed cell was searched for lower electronic states. A strained one starts from the unstrained structure and magnetic order, so another form may come lower under strain. Dipoles come from the stress less the perfect supercell's, averaged over the defect's own symmetry. Charged formation energies have Kumagai and Oba's correction, with r²SCAN's static permittivity and its slope in the strain. Their dipoles take the band edge's own slope, in place of the program's estimated offset. A barrier is a plain difference of energies.", "known_error": "This kind missed its check against measurements. The main methods missed five measured migration volumes, all small, by 93% of their mean size on average. Only one was in a host with a gap, germanium, where r²SCAN has the right sign but over twice the size. No saddle's anisotropy was checked. A migration volume can depend on the supercell's size, mostly in oxides and Ge. In r²SCAN a larger supercell changed 13 of 77 migration volumes by over 10% and 0.5 Å³, with a median of 19% among those. Ten of them were among the 32 in oxides, and two among the five in Ge.", "definitions": "Strain and stress are positive in tension. The conventional cell's a lies along x and its b in the plane of x and y, and tensors are listed as xx, yy, zz, yz, xz and xy. The elastic dipole is minus the formation energy's slope in the strain, with the atoms' chemical potentials fixed. The relaxation volume is that energy's slope in the pressure, where 1 Å³ is 6.24 meV/GPa. It's the crystal's change of volume at a fixed number of sites. An atom's listed neighbours are only its nearest, and may leave out bonds that are over about a tenth longer. A charged defect's values depend on where its electrons go, and have the Fermi level tied to the valence band's top unless they name the conduction band. Where a strain splits either edge, dipoles and slopes take its mean. The barrier is the saddle's energy over the lowest form's, which needn't lie beside it, and leaves out the defect's formation. The migration dipole is the saddle's less the mean over the lowest form's orientations, and a positive migration volume means that pressure raises the barrier. Under biaxial strain the crystal is a film on the named plane with a free face, and under uniaxial stress a bar along the named direction with free sides, both by linear elasticity. Slopes are for the printed orientation under each equivalent plane or direction. The series takes at each sign the one that lowers the energy most, as if the defect could turn, and does so for the form and the saddle separately, so it gives the easiest copy of this hop, which needn't be enough for long-range travel. The barrier's slopes hold only while a strain splits the lowest form's orientations by less than kT.", "notes": ["In its lowest form the added Zr has taken a site of Si, and the atom between the sites is the Si that it ousted.", "By the search, a change of spin on the way could lower the barrier.", "Another path's top lay within 0.15 eV of this saddle, and could come lower under strain.", "This charge needn't be the stable one at a given Fermi level.", "In r²SCAN the program doubted the state or energy of the saddle (lower_state_not_reached, replaced_spins)."], "host_crystal": {"space_group": "F-43m", "a_b_c_Å": {"r²SCAN": [4.357, 4.357, 4.357], "HSE06": [4.349, 4.349, 4.349], "PBEsol": [4.356, 4.356, 4.356]}, "volume_per_atom_Å3": {"r²SCAN": 10.34, "HSE06": 10.28, "PBEsol": 10.33}, "bulk_modulus_GPa": {"r²SCAN": 226, "HSE06": 232, "PBEsol": 221}, "elastic_constants_in_r²SCAN_GPa": {"C11": 413, "C12": 133, "C44": 260}, "band_gap_eV": {"r²SCAN": 1.72, "HSE06": 2.22, "PBEsol": 1.24}, "gap_under_pressure_meV_per_GPa": {"r²SCAN": -2.8, "HSE06": -2.6, "PBEsol": -4.0}}, "lowest_form": {"charge": 2, "net_spin_μB": 0, "structure_in_r²SCAN": {"point_group_within_0.04_Å": "mm2", "in_words": "One Zr has 2 C at 2.06 Å, 2 C at 2.32 Å, 1 Si at 2.42 Å and 4 Si at 2.95 Å, and lies 0.32 Å from a site of Si, which in the perfect crystal has 4 neighbours at a mean 1.89 Å. One Si lies between the sites, with 4 C at 1.85 to 1.89 Å, 5 Si at 2.39 to 2.42 Å and 1 Zr at 2.42 Å. The host's other largest moves are C by 0.35 Å and C by 0.35 Å.", "nearest_atoms_Å": ["Si -1.21 0.00 0.00", "Zr 1.21 0.00 0.00", "C -2.33 -1.04 -1.04", "C -2.33 1.04 1.04", "C -0.38 1.20 -1.20", "C -0.38 -1.20 1.20", "C 2.18 -1.29 -1.29", "C 2.18 1.29 1.29", "Si -1.31 -0.06 2.39", "Si -1.31 0.06 -2.39", "Si -1.31 -2.39 0.06", "Si -1.31 2.39 -0.06", "Si -3.63 0.00 0.00", "Si 3.12 0.02 2.25", "Si 3.12 -0.02 -2.25", "Si 3.12 -2.25 -0.02", "Si 3.12 2.25 0.02"]}, "Bader_charges_and_volumes_in_r²SCAN": "Zr +1.68 e and 12.6 Å³; Si +2.64 e and 4.4 Å³; the perfect host's C -2.89 e and 16.4 Å³; the perfect host's Si +2.89 e and 4.2 Å³", "elastic_dipole_eV": {"r²SCAN": [21.7, 30.3, 30.3, -3.5, 0.0, 0.0], "HSE06": [21.4, 30.1, 30.1, -3.5, 0.0, 0.0], "PBEsol": [19.7, 28.6, 28.6, -3.6, 0.0, 0.0]}, "relaxation_volume_Å3": {"r²SCAN": 19.4, "HSE06": 18.8, "PBEsol": 18.6}, "relaxation_volume_with_the_Fermi_level_at_the_conduction_band_Å3": {"r²SCAN": 18.5, "HSE06": 17.9, "PBEsol": 17.3}}, "saddle": {"charge": 2, "net_spin_μB": 0, "structure_in_r²SCAN": {"point_group_within_0.04_Å": "1", "in_words": "One Zr lies between the sites, with 1 C at 1.99 Å, 2 C at 2.19 to 2.27 Å, 2 Si at 2.34 to 2.36 Å, 2 C at 2.52 to 2.55 Å and 2 Si at 2.54 to 2.55 Å. One Si lies between the sites, with 2 C at 1.78 to 1.91 Å, 2 Si at 2.25 to 2.32 Å and 1 Zr at 2.34 Å. A site of Si, which in the perfect crystal has 4 neighbours at a mean 1.89 Å, is empty, with 3 C at 2.09 to 2.14 Å and 1 C at 2.34 Å from its middle. The host's other largest moves are C by 0.45 Å and Si by 0.35 Å. The largest moments, in μB, are 0.36 on Zr and -0.12 on Si.", "nearest_atoms_Å": ["Si 0.18 -0.65 0.99", "Zr 0.14 0.71 -0.91", "C -1.49 -1.25 1.16", "C 0.90 1.11 1.19", "C -1.70 1.27 -1.42", "C 0.93 -1.29 -1.31", "Si -0.36 -2.46 2.23", "Si 2.05 -0.04 2.21", "Si -0.42 2.35 -2.50", "C 0.75 1.03 -3.33", "Si 2.02 -0.16 -2.38", "C 0.75 3.17 -1.17", "Si 2.00 2.21 -0.01"]}, "Bader_charges_and_volumes_in_r²SCAN": "Zr +1.81 e and 11.0 Å³; Si +1.54 e and 7.7 Å³", "elastic_dipole_eV": {"r²SCAN": [31.4, 30.8, 32.3, -3.3, 5.2, -6.8], "HSE06": [30.7, 30.3, 31.5, -3.1, 5.3, -6.5], "PBEsol": [28.6, 28.3, 29.0, -2.1, 5.9, -6.3]}, "relaxation_volume_Å3": {"r²SCAN": 22.3, "HSE06": 21.3, "PBEsol": 20.7}, "relaxation_volume_with_the_Fermi_level_at_the_conduction_band_Å3": {"r²SCAN": 21.4, "HSE06": 20.5, "PBEsol": 19.4}}, "hop": {"largest_moves_between_its_ends": "Si by (-0.2, 0.5, 1.6) Å and Zr by (-0.4, -1.1, 0.8) Å", "barrier_eV": {"r²SCAN": 1.69, "HSE06": 1.75, "PBEsol": 1.71}, "migration_dipole_eV": {"r²SCAN": [4.0, 3.3, 4.9, -3.3, 5.2, -6.8], "HSE06": [3.5, 3.1, 4.4, -3.1, 5.3, -6.5], "PBEsol": [3.0, 2.7, 3.4, -2.1, 5.9, -6.3]}, "migration_volume_Å3": {"r²SCAN": 2.9, "HSE06": 2.5, "PBEsol": 2.2}, "slopes_of_the_barrier": {"meV_per_%_of_biaxial_strain": {"(0 0 1)": {"r²SCAN": -41, "HSE06": -37, "PBEsol": -32}, "(0 1 0)": {"r²SCAN": -67, "HSE06": -58, "PBEsol": -45}, "(1 0 0)": {"r²SCAN": -56, "HSE06": -51, "PBEsol": -40}}, "meV_per_%_of_strain_under_uniaxial_stress": {"[1 1 0]": {"r²SCAN": 42, "HSE06": 42, "PBEsol": 43}, "[1 -1 0]": {"r²SCAN": -85, "HSE06": -81, "PBEsol": -77}, "[1 0 -1]": {"r²SCAN": 13, "HSE06": 19, "PBEsol": 32}, "[0 1 1]": {"r²SCAN": 1, "HSE06": 3, "PBEsol": -2}, "[0 1 -1]": {"r²SCAN": -61, "HSE06": -57, "PBEsol": -40}, "[1 0 1]": {"r²SCAN": -84, "HSE06": -81, "PBEsol": -79}}}, "classical_rates_with_an_assumed_prefactor_of_1e13_per_s": {"at_400_°C": {"log10_of_hops_per_s": {"r²SCAN": 0.3, "HSE06": -0.1, "PBEsol": 0.2}, "factor_at_1_GPa_of_pressure": {"r²SCAN": 0.73, "HSE06": 0.76, "PBEsol": 0.79}, "range_of_the_methods_in_decades": 0.5}, "at_1000_°C": {"log10_of_hops_per_s": {"r²SCAN": 6.3, "HSE06": 6.1, "PBEsol": 6.2}, "factor_at_1_GPa_of_pressure": {"r²SCAN": 0.85, "HSE06": 0.87, "PBEsol": 0.88}, "range_of_the_methods_in_decades": 0.2}}}, "agreement_of_the_methods": "Each of the defect's volumes and slopes has 3 methods. Of the 13 that aren't close to zero, they agree on every sign, and their range is a median 10% of the largest size.", "series_in_r²SCAN": {"hydrostatic_pressure": {"volume_change_%": [-1.5, 0.0, 1.5], "pressure_GPa": [3.5, 0.0, -3.29], "lowest_form": {"mean_distance_from_Zr_to_its_2_nearest_C_Å": [2.057, 2.065, 2.074]}, "saddle": {"mean_distance_from_Zr_to_its_2_nearest_C_Å": [2.08, 2.087, 2.094]}, "barrier_eV": [1.752, 1.692, 1.631]}, "biaxial_strain_on_(0 0 1)_unless_another_is_named": {"strain_%": [-2.0, -1.0, 0.0, 1.0, 2.0], "stress_GPa": [-9.86, -4.76, 0.0, 4.44, 8.59], "volume_change_per_unit_strain": 1.35, "lowest_form": {"plane": ["(0 0 1)", "(0 0 1)", null, "(1 0 0)", "(1 0 0)"], "mean_distance_from_Zr_to_its_2_nearest_C_Å": [2.051, 2.058, 2.065, 2.073, 2.081]}, "saddle": {"plane": ["(0 0 1)", "(0 0 1)", null, "(0 1 0)", "(0 1 0)"], "mean_distance_from_Zr_to_its_2_nearest_C_Å": [2.069, 2.078, 2.087, 2.091, 2.095]}, "barrier_eV": [1.854, 1.777, 1.692, 1.717, 1.737]}, "uniaxial_stress_along_[1 1 0]_unless_another_is_named": {"strain_%": [-1.0, 0.0, 1.0], "stress_GPa": [-5.02, 0.0, 4.75], "volume_change_per_unit_strain": 0.72, "lowest_form": {"direction": ["[1 1 0]", null, "[0 1 -1]"], "mean_distance_from_Zr_to_its_2_nearest_C_Å": [2.061, 2.065, 2.066]}, "saddle": {"direction": ["[1 1 0]", null, "[1 -1 0]"], "mean_distance_from_Zr_to_its_2_nearest_C_Å": [2.086, 2.087, 2.096]}, "barrier_eV": [1.677, 1.692, 1.695]}}, "run_times": ["r²SCAN relaxation and search for lower states of the perfect supercell, in the DFT code (256 atoms): 128 s on 8 vCPUs (AMD EPYC).", "r²SCAN relaxation and search for lower states, in the DFT code (257 atoms): 406 s on 8 vCPUs (AMD EPYC).", "r²SCAN relaxations and searches for lower states under strain of the perfect supercell, in the DFT code, 7 runs (256 atoms): 185 to 572 s each on 8 vCPUs (AMD EPYC).", "r²SCAN relaxations and searches for lower states under strain, in the DFT code (257 atoms): 3,365 s on 8 vCPUs (AMD EPYC 9755).", "r²SCAN saddle search and search for lower states, in the DFT code (257 atoms): 6,604 s on 8 vCPUs (AMD EPYC).", "r²SCAN saddle searches and searches for lower states under strain, in the DFT code (257 atoms): 2,484 s on 8 vCPUs (AMD EPYC 9755).", "HSE06 relaxation and search for lower states of the perfect supercell, in the DFT code (256 atoms): 32 s on one H200.", "HSE06 relaxation and search for lower states, in the DFT code (257 atoms): 32 s on one H100.", "HSE06 saddle search and search for lower states, in the DFT code (257 atoms): 52 s on one H100.", "PBEsol relaxation and search for lower states of the perfect supercell, in the DFT code (256 atoms): 73 s on 8 vCPUs (AMD EPYC).", "PBEsol relaxation and search for lower states, in the DFT code (257 atoms): 126 s on 8 vCPUs (AMD EPYC 9755).", "PBEsol saddle search and search for lower states, in the DFT code (257 atoms): 1,788 s on 8 vCPUs (AMD EPYC 9755)."]}